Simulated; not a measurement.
{"step": "Al(C2H5)Cl* → AlCl* + C2H5*", "face": "CoAl(110)", "about": "Part of a network of reactions for the thermal atomic layer deposition of CoAl on itself. The slab was cut from the crystal at rev-vdW-DF2's lattice (a = 2.839 Å), and is 6.2 Å thick, with its lowest 50% of atoms held and Al and Co outermost. It's the face that NiAl and RhAl have lowest in rev-vdW-DF2, and its surface energy is 5% above that of CoAl's own lowest, (210), at the middle of the film's range of chemical potentials. In rev-vdW-DF2's tests of this slab with Cl, CO and an adatom, a finer k-mesh than the energies' moved an energy of adsorption by up to 0.02 eV (0.8%), a wider cell (where the site was the same) by 0.006 eV (0.3%), and more held layers by 0.04 eV (1.9%), where the percentages are of those energies' mean size. The clean slab has no moment in rev-vdW-DF2, but r²SCAN+rVV10 has a magnetic state that is 41 meV an atom lower, which isn't used.", "method": "Plane-wave PAW DFT in our DFT code. rev-vdW-DF2 made the structures and vibrations, from starts that learned potentials proposed, and r²SCAN+rVV10, optB88-vdW and RPBE are single points on those structures. optB88-vdW is close kin to rev-vdW-DF2, so their agreement shows little, and RPBE has no dispersion, so it binds large fragments too weakly. A star marks what is adsorbed. Each fragment is alone in its cell on a clean face, where a film that grows is crowded and rough. Energies are electronic, with no zero-point energy unless they say so. The slab is Al32Co32, with its lowest 32 atoms held, in a cell of 0.91 nm² by 25 Å, with a dipole correction. Its k-mesh is 2×2 shifted for structures and 3×3 shifted for energies, which are extrapolated from a Gaussian smearing of 0.2 eV. Each energy had a search for lower electronic states. rev-vdW-DF2's also tested for a magnet, and the other methods have spin only where it found one. Wavenumbers are with the slab held still, so by the reduced mass the stretch of a bond to one of its atoms is too low, by up to about half where that atom is much the lighter. Reactants and products are each at their lowest found, and apart, from runs that aren't among those timed here. Atoms count as bonded within 1.22 times the sum of their covalent radii plus 0.1 Å, and hollows of different stacking aren't told apart.", "search": "The learned potential PET-MAD began 18 scans and 40 guesses with the bonds half made, and refined the lowest, which it also tried at 24 other places. Another learned potential climbed from 32 copies of the lowest tops. DFT tried 3 of the lowest paths, and a lower one may exist. Moves between sites and conformers are taken to be faster than the step. One calculator jumped between all these structures, which is the likely cause of any warning on its trajectory's energy.", "known_errors": ["Against 15 barriers of small molecules on Ru, Rh, Ir and NiAl, derived from measurements (three are those of functionals that match molecular beams, one of them RPBE), the mean absolute error was 0.41 eV (46% of the mean size) in rev-vdW-DF2, 0.50 (55%) in r²SCAN+rVV10, 0.35 (39%) in optB88-vdW and 0.16 (18%) in RPBE. On average rev-vdW-DF2 put the 7 from the gas 0.56 eV (77%) too low, the 5 splittings on the surface 0.29 eV (31%) too low and the 3 recombinations 0.28 eV (22%) too high. In rev-vdW-DF2, 29 differences between them of over 0.2 eV (0.87 on average) were 58% off, and 86% had the right sign. So rev-vdW-DF2 missed our pass mark (0.2 eV and 25%, with differences under 50% off and 85% right in sign). RPBE met it. Trends between faces are barely tested. No measured case had a halogen, a precursor or a large ligand, or was on Mo or a silicide.", "In all 26 whole reactions that were checked against tabulated enthalpies (of metal halides, carbonyls and RuO₄), all four methods put the way from the gaseous precursor to the film too far uphill, by a mean 1.6 to 1.9 eV a molecule (47% to 57% of the mean size). Their spread doesn't show this error, and how it's shared among the steps is unknown.", "A random 162 steps were searched again on PET-MAD alone, about three times as hard and from another seed. In rev-vdW-DF2 its top was over 0.1 eV lower (about 14% of a typical barrier) in 24, and that much higher in 11. Only 10 of the lower ones were converged saddles that lead to the products, and those were at most 0.5 eV lower.", "As a test of the program alone, VASP made r²SCAN+rVV10 single points on the same structures for 1099 steps of smaller fragments without spin. Its barriers differed from our DFT code's by a mean 0.004 eV (0.6% of their mean size), and by at most 0.03."], "outcome": "The top is a saddle that was converged on DFT's forces, with a negative curvature along its mode. DFT relaxations from its two sides gave the structures before and after it. Those could stop at 0.05 eV/Å, so either may be a shelf and no true minimum.", "top_above_the_reactants_eV": {"rev-vdW-DF2": 0.34, "r²SCAN+rVV10": 0.33, "optB88-vdW": 0.4, "RPBE": 0.47, "range": "0.14 eV, 36% of their mean size (0.07 eV without RPBE)"}, "reaction_energy_eV": {"rev-vdW-DF2": -0.18, "r²SCAN+rVV10": -0.27, "optB88-vdW": -0.06, "RPBE": -0.03, "range": "0.24 eV, 178% of their mean size (0.21 eV without RPBE)", "signs": "too near zero to tell"}, "rates": {"about": "By transition-state theory, at kT/h over the highest in free energy of the top and the two sides, with no tunnelling, diffusion or count of equivalent paths. Where two fragments meet, a constant is per site, and is to be multiplied by both coverages. The adsorbate's atoms vibrate harmonically on a rigid slab, with imaginary modes and those under 50 cm⁻¹ raised to that, which understates the entropy of what is loosely bound.", "°C": [200, 300, 400], "forward": {"rev-vdW-DF2_zero_point_change_to_the_top_eV": -0.02, "rev-vdW-DF2_prefactor_over_the_top_at_300_°C_per_s": "3.3e+11", "log10_rate_constant_per_s": {"rev-vdW-DF2": [8.2, 8.8, 9.2], "r²SCAN+rVV10": [8.3, 8.8, 9.2], "optB88-vdW": [7.5, 8.2, 8.7], "RPBE": [6.8, 7.6, 8.2], "range": [1.5, 1.2, 1.0], "range_without_RPBE": [0.8, 0.6, 0.5]}}, "backward": {"rev-vdW-DF2_zero_point_change_to_the_top_eV": 0.03, "rev-vdW-DF2_prefactor_over_the_top_at_300_°C_per_s": "1.9e+12", "log10_rate_constant_per_s": {"rev-vdW-DF2": [6.5, 7.5, 8.2], "r²SCAN+rVV10": [5.5, 6.7, 7.5], "optB88-vdW": [7.1, 8.0, 8.7], "RPBE": [6.7, 7.7, 8.4], "range": [1.6, 1.3, 1.2], "range_without_RPBE": [1.6, 1.3, 1.2]}}}, "in_rev-vdW-DF2": {"apart": {"Al(C2H5)Cl*": "Al to 2 Al and 1 Co; Cl to 1 Co", "AlCl*": "Al to 2 Al and 2 Co", "C2H5*": "C to 1 Al and 2 Co"}, "along_the_path": {"before": {"eV_against_the_top_on_the_structures_mesh": -0.02, "parting_Al1–C2_Å": 2.15, "bonded": "Al to 2 Al and 2 Co; C to 1 Co"}, "top": {"eV_against_the_top_on_the_structures_mesh": 0.0, "parting_Al1–C2_Å": 2.39, "bonded": "Al to 2 Al and 2 Co; C to 1 Co"}, "after": {"eV_against_the_top_on_the_structures_mesh": -0.34, "parting_Al1–C2_Å": 3.15, "bonded": "Al to 2 Al and 2 Co; C to 2 Co; H to 1 Co"}}, "at_the_top": {"bonds_to_the_slab_Å": {"Al1–Co(s)": [2.29, 2.38], "Al1–Al(s)": [2.75, 2.83], "C2–Co(s)": [2.16]}, "own_bonds_Å": {"Al1–C2": 2.39, "C2–H3": 1.11, "C2–H4": 1.11, "C2–C5": 1.54, "C5–H6": 1.1, "C5–H7": 1.1, "C5–H8": 1.1, "Al1–Cl9": 2.12}, "bader_charge_e": 0.47, "bader_charges_e": {"Al1": 1.7, "C2": -0.42, "H3": 0.0, "H4": -0.0, "C5": 0.01, "H6": 0.02, "H7": -0.02, "H8": -0.02, "Cl9": -0.8}, "work_function_eV": {"clean": 5.0, "with_it": 4.99}, "d_band_centre_of_the_bonded_atoms_when_clean_eV": -0.72, "largest_move_of_a_slab_atom_Å": 0.27, "wavenumbers_cm-1": "71i 38 81 119 137 168 182 186 227 236 360 528 552 881 943 956 1147 1186 1376 1382 1408 1429 2747 2879 2891 2942 2977", "structure_Å": "Al1 0.00 0.00 1.78; C2 1.21 2.03 2.10; H3 1.73 1.29 2.74; H4 2.03 2.77 1.94; C5 0.13 2.75 2.93; H6 0.50 2.97 3.94; H7 -0.17 3.71 2.46; H8 -0.81 2.18 3.05; Cl9 -0.05 -0.59 3.81; Al(s) -1.65 1.37 -0.07; Al(s) 1.74 -1.02 -0.09; Co(s) -0.76 -0.96 -0.16; Co(s) 0.89 1.39 0.07"}}, "run_times": ["a search for a fragment's poses with the learned potential PET-MAD (73 atoms): 400 s on 16 vCPUs (AMD EPYC).", "a search for a step's saddles with the learned potential PET-MAD (73 atoms): 1,334 s on 16 vCPUs (AMD EPYC).", "rev-vdW-DF2 search for a saddle and its ends in our DFT code, with the learned potential PET-MAD choosing the steps (73 atoms): 1,249 s on 16 vCPUs (Intel Xeon).", "rev-vdW-DF2 relaxation of a slab in our DFT code (64 atoms): 17 s on 16 vCPUs (AMD EPYC).", "rev-vdW-DF2 single point on a slab in our DFT code, with a search for lower electronic states, 3 runs (64 to 73 atoms): 11 to 347 s each on 16 vCPUs (AMD EPYC).", "r²SCAN+rVV10 single point on a slab in our DFT code, with a search for lower electronic states, 2 runs (64 to 73 atoms): 66 to 82 s each on 16 vCPUs (AMD EPYC).", "optB88-vdW single point on a slab in our DFT code, with a search for lower electronic states, 2 runs (64 to 73 atoms): 23 to 61 s each on 16 vCPUs (AMD EPYC, Intel Xeon).", "RPBE single point on a slab in our DFT code, with a search for lower electronic states, 2 runs (64 to 73 atoms): 18 to 27 s each on 16 vCPUs (AMD EPYC).", "searches for saddles and their ends with a learned potential, and not DFT (73 atoms): 26 s on one shared H100.", "rev-vdW-DF2 force constants of an adsorbate by finite differences in our DFT code, 2 runs (73 atoms): 278 to 369 s each on 16 vCPUs (AMD EPYC)."]}